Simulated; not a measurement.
{"formula": "Ba3Mn2PtO9", "space_group": "R-3m", "property": "magnetic ground state among collinear orders", "method": {"name": "r²SCAN+U (U = 1.7 eV on Mn)", "program": "dft", "known_error": "On oxides and halides with a U in our tests, it told rightly whether a magnet has a net moment or is an antiferromagnet in 158 of 184, missed measured ordered moments by 0.3 μB on average, and gave an order to 10 of 11 that really have none. Its competing phases and elements may have used any of our builds. Put on one zero, their energies agreed within 0.13 meV per atom in nine of ten, but about one magnetic run in fifty ended in another state."}, "notes": ["The moments are spins alone, and a site's is that within a sphere whose radius is about 0.4 of its atom's shortest bond.", "A label such as O2 counts that element's sites, in the structure's order.", "The values with spin–orbit coupling rest on a further run, with no atom moved and the spins started along c. All the others leave it out.", "In our tests on oxides, the gap in r²SCAN with a U missed measured ones by 0.5 eV on average, and was about as often too wide as too narrow.", "With spin–orbit coupling a gap in r²SCAN+U is usually too narrow, so it needn't be nearer the real one than the gap without."], "caution": "Some of these results are doubtful; see the notes after them.", "structure": {"cell": {"a": 5.663, "c": 21.804}, "sites": [["Ba", "3a", 0, 0, 0], ["Ba", "6c", 0, 0, 0.2228], ["Mn", "6c", 0, 0, 0.3793], ["Pt", "3b", 0, 0, 0.5], ["O", "9e", 0.5, 0, 0], ["O", "18h", 0.1495, 0.8505, 0.5633]], "relaxed_in": "r²SCAN+U (U = 1.7 eV on Mn)", "starting_structure": "a guess, made by putting other elements into another crystal's structure, and relaxing or resizing it with learned potentials"}, "values": {"magnetic_order": "antiferromagnetic", "kind_of_order_is_decided_in_this_method": true, "net_moment_μB_per_formula_unit": 0.0, "site_moments_μB": {"Mn": [2.6, -2.6], "O2": [0.03, -0.03]}, "with_spin_orbit": {"sizes_of_spin_moments_μB": {"Mn": 2.59}}, "without_it_on_the_same_k_points": {"sizes_of_spin_moments_μB": {"Mn": 2.6}}, "list_of_orders": [{"order": "the ground state's order (spins opposed in all of the Mn–Mn pairs at 3.85 Å and all at 5.26 Å)", "energy_meV_per_magnetic_atom": -49}, {"order": "spins opposed in all of the Mn–Mn pairs at 3.85 Å and none at 5.26 Å", "energy_meV_per_magnetic_atom": -48}, {"order": "spins opposed in 2/3 of the Mn–Mn pairs at 3.85 Å and all at 5.26 Å", "energy_meV_per_magnetic_atom": -35}, {"order": "spins opposed in 2/3 of the Mn–Mn pairs at 3.85 Å and none at 5.26 Å", "energy_meV_per_magnetic_atom": -34}, {"order": "parallel spins", "energy_meV_per_magnetic_atom": 0}]}, "ground_state": {"method": "r²SCAN+U", "program": "dft", "energy_above_hull_meV_per_atom": 7}, "notes_on_the_results": {"notes": ["By their coarse meshes of k-points, the list's energies can be several meV off.", "Spins are opposed in all of the Mn–Mn pairs at 3.83 Å and in all at 5.26 Å. The spins form alternating (012) layers, 2.2 to 2.3 Å apart. The pairs that O bridges at over 140° are Mn–O–Mn at 3.83 Å (180°), all opposed.", "This is the lowest state found from nine collinear starts. The list's distances and energies, per Mn, are from rougher runs with fewer k-points, on the structure relaxed from parallel spins. With the two compared states relaxed and with the full k-points, this state lies 51 meV per Mn below parallel spins. The list leaves out further states, from −19.1 up."]}}